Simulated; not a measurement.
{"formula": "PbSn(AsO4)2", "space_group": "C2/m", "property": "effective masses", "method": {"name": "r²SCAN without spin–orbit coupling or phonons, as the bare bands' conductivity masses, averaged over each edge's carriers at 300 K", "program": "The DFT code and BoltzTraP2 26.3.1", "known_error": "We have no test on bands as narrow as its holes', whose masses depend strongly on the functional, and whose real carriers often hop as small polarons, while in our tests the electrons' masses of 12 semiconductors were 8% off HSE06's."}, "notes": ["A carrier's mass is the harmonic mean over directions.", "The distance to the next band is the least at one k-point, among the states within 0.1 eV of the edge.", "Spin–orbit coupling on its heavy atoms can change the masses markedly.", "Coordinates of k are in the reciprocal axes of the conventional cell.", "The remaining notes are on the crystal's structure and ground state.", "The gap in r²SCAN is typically 20 to 30% too narrow, by our tests.", "With spin–orbit coupling a gap in r²SCAN is usually too narrow, so it needn't be nearer the real one than the gap without."], "values": {"electron_mass_mₑ": 0.49, "electron_masses_by_direction_mₑ": {"along b": 0.39, "at 14° from c": 0.48, "at 14° from the normal to the bc plane": 0.71}, "electron_density_of_states_mass_mₑ": 0.5, "effective_density_of_conduction_states_at_300_K_per_cm3": 8.7e+18, "conduction_bottom_at": "zone-boundary point k = (0, 0, 0.5)", "distance_to_the_next_conduction_band_eV": 1.9, "hole_mass_mₑ": 4.0, "hole_masses_by_direction_mₑ": {"at 3° from a": 2.6, "at 3° from the normal to the ab plane": 4.8, "along b": 6.0}, "hole_density_of_states_mass_mₑ": 10, "effective_density_of_valence_states_at_300_K_per_cm3": 8.4e+20, "valence_top_at": "zone-boundary point k = (0.5, 0.5, −0.5)", "distance_to_the_next_valence_band_eV": 0.04}, "structure": {"cell": {"a": 8.224, "b": 5.535, "c": 7.641, "beta": 93.08}, "sites": [["Pb", "2a", 0, 0, 0], ["Sn", "2c", 0, 0, 0.5], ["As", "4i", 0.3691, 0, 0.7176], ["O", "4i", 0.244, 0, 0.5359], ["O", "4i", 0.2976, 0, 0.9158], ["O", "8j", 0.0109, 0.2487, 0.2985]], "relaxed_in": "r²SCAN", "starting_structure": "a calculated one, made by putting other elements into a structure from the Materials Project or the Crystallography Open Database and relaxing it with the learned potential PET-OMat"}, "ground_state": {"method": "r²SCAN", "program": "dft", "energy_above_hull_meV_per_atom": 9, "magnetic_order": "none"}, "run_times": {"this_property": ["r²SCAN single point with band energies, 2 runs (12 atoms, 63 k-points): 7 s (bands at 1 k-point) and 17 s (bands at 88 k-points) on 4 vCPUs (Intel Xeon).", "r²SCAN single point with band energies, 4 runs (12 atoms, 63 k-points): from 11 s (bands at 289 k-points) to 41 s (bands at 320 k-points) on 16 vCPUs, summing to 77 s.", "BoltzTraP2, band interpolation and Boltzmann transport (12 atoms, 4 bands, 599 irreducible k-points): 8 s on 4 vCPUs (AMD EPYC).", "Together these used 23 vCPU-minutes."]}}